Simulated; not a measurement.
{"film": "amorphous MgSiO₃", "guest": "Ge", "charge": "+2", "method": "Plane-wave PAW DFT in our DFT code, at Γ, in fixed periodic cells with one added atom of the guest. Many starts were proposed by a learned potential, and r²SCAN found every structure here, with a cutoff of 330 eV, coarse grids and a held total spin. Energies are single points at those structures, with a free spin and the program's search for lower electronic states, in r²SCAN, r²SCAN+rVV10 and PBEsol at 570 eV, and in HSE06 and DD-PBE0 at 510 eV. (The cutoffs are smooth, and the program's warnings quote their upper ends, 10% higher.) Another method may prefer another site, spin or path than r²SCAN's. DD-PBE0 is PBE0 with 1/ε∞ of exact exchange, here 0.4. A full shell with a wide gap was tested for a magnetic state only in r²SCAN. There is no spin–orbit coupling, and no thermal or zero-point term. A cell's highest filled and lowest empty Kohn–Sham levels are given where they lie at the guest, shifted for its images, which can put them outside the gap.", "cells": "The film is modelled by 5 periodic cells, with no surface, which were chosen from 8 for a low energy and a wide gap. They were quenched from the melt, with springs to keep hot anions from pairing: 5 by the learned potential NEP89, under 1 GPa, at a median of about 9 K/ps. The learned potential PET-MAD-S 1.6 then annealed each briefly and kept whichever of 210 or more local disturbances lowered it, and r²SCAN+rVV10 relaxed it to zero stress. This record uses 2 of them.", "check_against_measurements": "This film and charge haven't been checked. In the method's main check, which it missed, singly charged ions' barriers in SiO₂ and As₂Se₃ were about a quarter too low. Six looser comparisons were from 56% too low to 31% too high, and four disputed or doubtful measurements were missed by factors of 2 to 9.", "known_errors": "Cells' barriers scatter by a median 21% of their mean. A missed chain leaves a barrier too high, and a missed site too low. Searched twice as hard from another seed, 11 barriers under 2.8 eV moved by a mean of 7% (37% at worst). Higher ones are usually too high: 11 moved by a mean of 12% (39% at worst), mostly downwards. The RPA, at r²SCAN's structures, differed from 113 full shells' barriers by a mean of 4%, and VASP's r²SCAN from 14 barriers by 1%. In cells four times as large, 9 barriers at charge +1 moved by a mean of 1.4%, and 3 other saddles weren't found again. Real films have rarer and deeper traps, and other defects, than a few small cells do.", "film_alone": {"atoms_in_a_cell": {"Mg": 22, "O": 66, "Si": 22}, "density_g_per_cm3": 2.81, "r²SCAN_permittivity_at_Γ_as_a_median_of_three_cells": {"static": 7.14, "optical": 2.53}, "gap_at_Γ_eV": {"r²SCAN": 4.49, "r²SCAN+rVV10": 4.39, "PBEsol": 3.8, "HSE06": 5.57, "DD-PBE0": 7.84}}, "definitions": "A cell's barrier is the highest top on the lowest chain of hops found that takes the guest from its lowest site to a site at least 10 Å away, and counts from the lowest site. The search, in r²SCAN, pulled the guest from the low sites in many directions, ran elastic bands between some of them, converged the saddles that mattered, and relaxed to both sides of each. The other methods were run only at the first site and r²SCAN's one or two highest tops, so they can miss their own highest. It's that atom's own barrier, with no field and no other defect. The charge is the whole cell's, and the barrier has no correction for its images. The film's strain energy is that of its atoms as they stand, with the guest taken away, over the untouched film. Its lasting change compares the last site with the first, each emptied and relaxed. Two of the film's atoms count as bonded up to 0.33 Å over their covalent radii's sum, unless both are Si, Ge, B or P and they share two or more N, O or C neighbours. A bond is listed as broken or made only if their distance also changes by over 0.5 Å, and a metal's contacts with metals, Si or Ge aren't listed.", "this_charge's_mean_energy_over_the_stablest_at_mid-gap_eV": {"r²SCAN": 0.0, "HSE06": 0.0}, "mean_barrier_eV": {"r²SCAN": 2.97, "r²SCAN+rVV10": 2.96, "PBEsol": 2.74, "HSE06": 2.95, "DD-PBE0": 3.02}, "methods_spread_percent_of_r²SCAN's": 9, "methods_agree_on_the_cells'_order": true, "rates": {"about": "log₁₀ of the rate a second of such a move, from each method's mean barrier, with an assumed prefactor of 10¹³ a second, no field, and the film and the charge unchanged. An error of 0.2 eV is 1.5 powers of ten at 400 °C.", "100 °C": {"r²SCAN": -27.1, "r²SCAN+rVV10": -27.0, "PBEsol": -24.0, "HSE06": -26.8, "DD-PBE0": -27.8, "r²SCAN's_slowest_and_fastest_cells": [-30.9, -23.2]}, "400 °C": {"r²SCAN": -9.2, "r²SCAN+rVV10": -9.2, "PBEsol": -7.5, "HSE06": -9.1, "DD-PBE0": -9.6, "r²SCAN's_slowest_and_fastest_cells": [-11.3, -7.1]}}, "by_cell": {"cell 1": {"search": "6 paths that a learned potential proposed, 198 pulls and 11 bands met 95 sites and 34 converged saddles, in 8,625 force calls, of which the last 3,746 gained little or nothing.", "barrier_eV": {"r²SCAN": 2.68, "r²SCAN+rVV10": 2.67, "PBEsol": 2.46, "HSE06": 2.72, "DD-PBE0": 2.8}, "r²SCAN": {"lowest_site": {"film's_bonds_changed": {"broken": {"Mg–O": 1}, "made": {"Mg–O": 1}}, "neighbours_Å": "O 1.96, O 2.00, O 2.03", "guest's_Bader_charge_e": 1.37, "cell's_moment_μB": 0, "film's_strain_energy_eV": 2.64, "atoms_within_3.6_Å_of_the_guest_xyz": "O 1.68 0.96 -0.33; O 0.76 -1.84 0.12; O 0.74 -0.06 1.89; Mg 0.00 -2.01 1.93; O -1.64 0.81 2.15; O 0.00 2.93 0.35; Si 1.56 2.51 0.34; Si -0.29 0.58 3.02; O -1.64 -0.12 -2.64; O -1.98 -1.99 1.42; Mg 2.83 0.40 1.60; Mg 3.04 0.05 -1.53; Si 1.68 -2.92 -0.66"}, "highest_top": {"distance_from_the_lowest_site_Å": 4.2, "film's_bonds_changed_since_then": {"broken": {"Mg–O": 4}, "made": {"Mg–O": 5}}, "neighbours_Å": "O 1.91, O 2.14, O 2.16, O 2.34, Mg 2.54", "guest's_Bader_charge_e": 1.27, "cell's_moment_μB": 0, "lowest_empty_level": {"over_the_film's_valence_edge_eV": 3.47, "share_on_the_guest": 0.34}, "film's_strain_energy_eV": 3.82, "atoms_within_3.6_Å_of_the_guest_xyz": "O 0.75 -0.80 -1.56; O -0.53 -2.04 0.33; O -2.07 -0.23 0.59; O -0.79 1.45 -1.66; Mg -0.96 -0.48 2.30; Si -2.06 -1.66 -0.23; Si 2.13 0.02 -1.72; O 2.79 0.02 -0.28; O -1.93 -1.48 -1.83; Si 0.48 2.49 -1.84; Mg 0.75 -2.90 -1.14; O 1.75 1.54 -2.20; O -2.05 2.40 0.80; Mg -1.30 0.01 -3.04; O 0.60 -0.08 3.39; O 0.68 3.41 -0.55"}, "hops": [{"top_eV": 0.42, "neighbours_at_the_top_Å": "O 1.97, O 1.99, O 2.38", "next_site_eV": 0.2, "neighbours_there_Å": "O 1.93, O 2.01, O 2.10", "guest_moves_Å": 0.7, "film's_largest_move_Å": 0.8}, {"top_eV": 1.49, "neighbours_at_the_top_Å": "O 1.86, O 1.96", "next_site_eV": 1.06, "neighbours_there_Å": "O 1.90, O 2.00, O 2.06", "guest_moves_Å": 2.3, "film's_largest_move_Å": 1.8, "lesser_sites_passed": 3}, {"top_eV": 2.68, "neighbours_at_the_top_Å": "O 1.91, O 2.14, O 2.16, O 2.34, Mg 2.54", "next_site_eV": 0.79, "neighbours_there_Å": "O 1.85, O 1.98, O 2.36", "guest_moves_Å": 2.4, "film's_largest_move_Å": 3.0, "lesser_sites_passed": 1}, {"top_eV": 2.12, "neighbours_at_the_top_Å": "O 1.84", "next_site_eV": 1.29, "neighbours_there_Å": "O 1.88, O 2.08, O 2.21", "guest_moves_Å": 2.5, "film's_largest_move_Å": 2.8, "lesser_sites_passed": 2}, {"top_eV": 1.96, "neighbours_at_the_top_Å": "O 1.82, O 2.17, O 2.34", "next_site_eV": 0.34, "neighbours_there_Å": "O 1.87, O 1.91, O 2.12", "guest_moves_Å": 4.3, "film's_largest_move_Å": 1.3, "lesser_sites_passed": 3}, {"top_eV": 2.6, "neighbours_at_the_top_Å": "O 1.80, O 1.90", "next_site_eV": 2.09, "neighbours_there_Å": "O 1.86, O 1.87, O 2.16, Mg 2.79", "guest_moves_Å": 3.8, "film's_largest_move_Å": 1.9, "lesser_sites_passed": 1}], "film's_bonds_changed_at_the_end": {"broken": {"Mg–O": 5}, "made": {"Mg–O": 3, "Si–O": 1}}, "lasting_change_in_the_film_eV": 0.02}}, "cell 2": {"search": "8 paths that a learned potential proposed, 1439 pulls (44 of them drawing together atoms of the film that had lost a bond) and 27 bands met 447 sites and 123 converged saddles, in 54,101 force calls, of which the last 5,596 gained little or nothing. It had gone on from a lower site that was found after it first ended.", "barrier_eV": {"r²SCAN": 3.25, "r²SCAN+rVV10": 3.25, "PBEsol": 3.03, "HSE06": 3.17, "DD-PBE0": 3.23}, "r²SCAN": {"lowest_site": {"film's_bonds_changed": {"broken": {"Mg–O": 22, "Si–O": 1}, "made": {"Mg–O": 21, "Si–O": 1}}, "neighbours_Å": "O 1.91, O 1.94, O 1.94", "guest's_Bader_charge_e": 1.35, "cell's_moment_μB": 0, "highest_filled_level": {"over_the_film's_valence_edge_eV": -0.14, "share_on_the_guest": 0.46}, "film's_strain_energy_eV": 3.8, "atoms_within_3.6_Å_of_the_guest_xyz": "O -0.52 0.68 1.70; O -1.51 -1.15 -0.38; O -0.77 1.42 -1.08; Si 0.83 0.61 2.64; O -0.36 -0.76 -2.77; Mg -2.48 0.03 -1.83; O 1.41 -0.94 2.59; Si 0.13 2.58 -1.82; Si -1.76 -2.62 0.33; O 2.28 -0.04 -2.29; Si 0.97 0.12 -3.19; O 1.96 1.71 2.30; Mg 2.77 -1.69 -1.36; O 2.78 -2.10 0.53; O 1.54 3.01 -1.04"}, "highest_top": {"distance_from_the_lowest_site_Å": 3.2, "film's_bonds_changed_since_then": {"broken": {"Mg–O": 14}, "made": {"Mg–O": 12}}, "neighbours_Å": "O 1.85, O 1.98, O 2.28", "guest's_Bader_charge_e": 1.37, "cell's_moment_μB": 0, "highest_filled_level": {"over_the_film's_valence_edge_eV": -0.5, "share_on_the_guest": 0.37}, "lowest_empty_level": {"over_the_film's_valence_edge_eV": 3.33, "share_on_the_guest": 0.52}, "film's_strain_energy_eV": 4.38, "atoms_within_3.6_Å_of_the_guest_xyz": "O -1.40 -0.15 -1.20; O -0.49 -1.71 0.87; O 1.36 1.38 -1.20; O 1.33 -2.06 -1.02; O 2.43 0.69 1.11; Mg -1.80 -2.18 -0.48; Si -0.29 -1.59 2.46; Si 2.74 0.97 -0.50; O 1.10 -0.70 2.79; Si -2.18 0.45 -2.50; Si 2.62 -0.58 2.17; Mg 1.08 1.82 2.73; O -1.46 -0.68 3.06; O -0.86 1.92 2.84"}, "hops": [{"top_eV": 1.72, "neighbours_at_the_top_Å": "O 1.80, O 2.16, O 2.35", "next_site_eV": 0.79, "neighbours_there_Å": "O 1.84, O 1.86, O 2.14", "guest_moves_Å": 0.4, "film's_largest_move_Å": 2.1, "lesser_sites_passed": 1}, {"top_eV": 3.21, "neighbours_at_the_top_Å": "O 1.87, O 1.88, O 2.17, Mg 3.03", "next_site_eV": 1.86, "neighbours_there_Å": "O 1.86, O 2.00, O 2.02, Mg 3.15", "guest_moves_Å": 2.2, "film's_largest_move_Å": 4.2, "lesser_sites_passed": 4}, {"top_eV": 3.25, "neighbours_at_the_top_Å": "O 1.85, O 1.98, O 2.28", "next_site_eV": 1.97, "neighbours_there_Å": "O 1.86, O 1.88, O 1.93, Si 2.76", "guest_moves_Å": 2.0, "film's_largest_move_Å": 2.0}, {"top_eV": 2.58, "neighbours_at_the_top_Å": "O 1.77, O 1.84, Mg 2.94", "next_site_eV": 1.84, "neighbours_there_Å": "O 1.81, O 1.92, O 1.94, Mg 2.72", "guest_moves_Å": 2.4, "film's_largest_move_Å": 1.6, "lesser_sites_passed": 1}, {"top_eV": 3.18, "neighbours_at_the_top_Å": "O 1.96, O 2.25, O 2.29, O 2.42", "next_site_eV": 1.9, "neighbours_there_Å": "O 1.83, O 1.98, O 1.98, Mg 2.88", "guest_moves_Å": 3.4, "film's_largest_move_Å": 1.9, "lesser_sites_passed": 4}, {"top_eV": 3.14, "neighbours_at_the_top_Å": "O 2.02, O 2.05, O 2.07, O 2.27, Mg 3.08", "next_site_eV": 2.23, "neighbours_there_Å": "O 1.85, O 1.90, O 1.95, Mg 2.50", "guest_moves_Å": 1.3, "film's_largest_move_Å": 2.4, "lesser_sites_passed": 2}], "film's_bonds_changed_at_the_end": {"broken": {"Mg–O": 20}, "made": {"Mg–O": 15}}, "lasting_change_in_the_film_eV": -0.59}}}, "run_times": ["further relaxations at one charge, in r²SCAN at the searches' cutoff, in our DFT code, 2 runs (111 atoms): 70 to 79 s each on one H100.", "a stretch of the search for hops, in r²SCAN at the searches' cutoff, in our DFT code, 8 runs (111 atoms): 283 to 2,162 s each on one H100.", "searches for saddles and their ends with a learned potential, and not DFT, 6 runs (111 atoms): 305 to 588 s each on one shared H100.", "saddles from proposed paths, in r²SCAN at the searches' cutoff, in our DFT code, 3 runs (111 atoms): 50 to 96 s each on one H100.", "single points in r²SCAN, with the search for lower states, in our DFT code, 9 runs (110 to 111 atoms): 110 to 363 s each on 8 vCPUs (AMD EPYC 9755).", "single points in r²SCAN, then r²SCAN+rVV10, then PBEsol, with the search for lower states, in our DFT code, 6 runs (111 atoms): 62 to 127 s each on 8 vCPUs (AMD EPYC 9755).", "single points in HSE06, then DD-PBE0, with the search for lower states, in our DFT code, 3 runs (111 atoms): 15 to 23 s each on one H100.", "relaxations of the film with the guest taken out, in r²SCAN at the searches' cutoff, in our DFT code, 3 runs (110 atoms): 279 to 410 s each on 4 vCPUs (AMD EPYC 9755).", "bands that could complete a lower chain, in r²SCAN at the searches' cutoff, in our DFT code (111 atoms): 62 s on one H100.", "single points in HSE06, then DD-PBE0, with the search for lower states, in our DFT code, 3 runs (111 atoms): 189 to 365 s each on 16 vCPUs (AMD EPYC 9755, Intel Xeon 6975P-C)."]}